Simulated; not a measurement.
{"material": "amorphous Mo₆₈Ta₂₆Si₆", "nominal_atomic_percent": {"Mo": 68.0, "Si": 6.0, "Ta": 26.0}, "how_its_cells_were_made": "The learned potential PET-MAD-S 1.6 cooled 6 melts of about 100 atoms (starting temperature 2800 to 3400 K) at 30 to 100 K/ps, with its pressure corrected to DFT's, to 45% of their starting temperature, and then to 300 K in a few ps. VASP, in r²SCAN at one k-point, without spin, then relaxed each glass's atoms and volume at 0 K. So fast a quench leaves more disorder than a real glass has, and the composition may really crystallise or unmix.", "cell": "Number 5 of 6. One cell's values scatter about the glass's.", "atoms_in_the_cell": {"Mo": 68, "Si": 6, "Ta": 26}, "structure": {"method": "A learned potential's quench, relaxed in r²SCAN by VASP.", "cubic_cell_side_angstrom": 11.828, "positions_angstrom": {"Mo": [[1.99, 9.98, 6.77], [0.01, 7.21, 2.28], [10.39, 8.85, 7.35], [5.94, 0.3, 5.29], [3.76, 6.56, 0.4], [2.95, 7.61, 5.51], [2.97, 8.11, 8.23], [7.79, 10.65, 10.47], [5.42, 11.64, 2.41], [11.17, 2.21, 6.81], [3.49, 10.73, 8.96], [5.23, 10.9, 11.27], [5.28, 2.27, 3.27], [0.41, 2.17, 3.94], [7.98, 0.24, 3.17], [11.03, 5.69, 0.11], [11.73, 4.95, 7.27], [9.18, 9.91, 5.04], [2.64, 5.41, 7.1], [5.54, 7.48, 4.47], [10.62, 3.87, 9.47], [7.24, 2.48, 1.61], [1.24, 0.16, 5.32], [9.41, 1.42, 11.1], [8.09, 7.79, 3.42], [9.48, 6.13, 7.65], [0.92, 10.29, 9.29], [0.27, 9.5, 11.81], [2.79, 3.94, 3.82], [4.3, 1.51, 9.13], [10.28, 7.23, 5.19], [7.16, 4.83, 2.71], [10.28, 10.52, 9.84], [1.87, 3.28, 8.76], [9.16, 3.91, 0.6], [6.56, 9.82, 4.21], [10.3, 9.26, 2.8], [2.01, 2.23, 1.5], [11.64, 4.02, 2.42], [4.99, 9.55, 6.54], [7.88, 5.6, 5.23], [6.49, 7.91, 11.18], [10.5, 0.15, 4.19], [5.99, 11.43, 8.47], [1.58, 5.54, 9.95], [6.96, 2.84, 4.96], [8.7, 0.92, 5.82], [1.64, 3.14, 5.94], [7.91, 3.72, 9.26], [4.67, 9.11, 1.71], [8.53, 8.41, 9.22], [5.69, 8.83, 8.89], [5.81, 6.91, 1.98], [1.87, 0.92, 7.74], [11.62, 1.23, 9.29], [5.12, 4.93, 4.65], [3.26, 3.8, 11.03], [9.03, 1.14, 8.59], [10.59, 1.68, 1.73], [6.79, 1.7, 10.47], [5.0, 3.91, 9.01], [1.69, 5.19, 1.3], [8.97, 3.51, 6.87], [2.4, 0.96, 10.56], [6.96, 6.17, 8.77], [0.7, 7.37, 7.16], [9.74, 11.09, 1.0], [6.63, 1.85, 7.56]], "Si": [[10.47, 4.58, 5.13], [3.82, 0.02, 6.49], [6.47, 4.31, 6.98], [7.27, 0.23, 0.64], [1.25, 7.26, 11.75], [8.05, 6.49, 0.98]], "Ta": [[7.57, 8.03, 6.44], [6.33, 4.77, 11.5], [8.9, 6.02, 10.45], [11.37, 7.53, 9.67], [3.21, 6.61, 3.09], [0.38, 3.14, 11.43], [9.57, 8.46, 0.1], [3.09, 1.08, 3.8], [4.36, 6.39, 9.72], [8.16, 10.55, 7.43], [0.68, 11.29, 2.66], [7.3, 9.57, 1.43], [9.24, 2.9, 3.64], [3.42, 10.04, 4.23], [0.25, 0.3, 11.77], [4.43, 4.26, 1.72], [9.78, 5.83, 2.88], [3.19, 8.9, 10.95], [4.71, 1.75, 0.36], [0.37, 9.19, 4.76], [1.98, 8.79, 2.02], [2.97, 11.27, 1.08], [11.06, 11.34, 7.01], [0.84, 5.78, 4.55], [4.26, 2.72, 6.41], [5.09, 6.53, 6.97]]}}, "density": {"method": "The volume that VASP's r²SCAN gave after the learned potential's quench.", "known_error": "Against 31 measured amorphous metals it was 3% high on average, and its root-mean-square error in a change was 9%.", "g_per_cm3": 11.4}, "resistivity": {"method": "Calculated by the Kubo–Greenwood formula, in r²SCAN without spin, by our plane-wave PAW DFT code, at 500 eV on a shifted 3×3×3 mesh. The formula's delta function is broadened to a half-width of 0.1 eV at 1/e of its height. The conductivity is averaged over the axes. The structure is VASP's relaxed one, with no thermal motion, so the temperature enters only by the Fermi function. Spin–orbit coupling, localisation beyond the cell, and a real sample's impurities, voids and surfaces are left out.", "known_error": "It narrowly missed our bar on 93 measured amorphous metals with under 40% of Mn, Fe and Co. It was about 10% low on average, and the root-mean-square error of the logarithm was 26% (32% among films), against 53% for one constant. By a split made afterwards, the 71 that are based on transition metals give 21% against 28%, with 83% of clearly different pairs in the right order, where our bar is 85%. All ten that measure over 300 µΩ cm came out at 0.4 to 0.7 of that. Only one of the 93 held nitrogen, and none was a boride or phosphide of an early transition metal.", "at_300_k_microohm_cm": 122.0, "at_other_broadenings_microohm_cm": {"0.05 eV": 128.0, "0.2 eV": 116.0, "0.4 eV": 115.0}, "notes_on_the_results": {"cautions": ["Among the checked alloys that were calculated at 100 to 200 µΩ cm, one constant did as well as this method (22%), so a small difference from another such alloy may not be real."]}}, "density_of_states": {"method": "Our sums over the same levels, in r²SCAN without spin, by our plane-wave PAW DFT code, each broadened by exp(−x²/s²) with s = 0.15 eV, and counting both spins.", "known_error": "It wasn't checked against measurements. A measured Sommerfeld coefficient is larger than the bare one, by the electrons' coupling to vibrations and spins.", "at_the_fermi_level_per_ev_and_atom": 0.79}, "run_times": ["r²SCAN ground state and Kubo–Greenwood sums in our DFT code (100 atoms): 371 s on 16 vCPUs (AMD EPYC)."]}